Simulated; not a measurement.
{"formula": "AgMnSe2", "space_group": "P-3m1", "property": "plasma frequency and Fermi velocity", "method": {"name": "r²SCAN", "program": "The DFT code and BoltzTraP2 26.3.1", "known_error": "In our tests on 28 metals, its plasma frequencies missed the measured ones by 13% in the median and were mostly too high, most of all in the magnets Fe and FeSn, at 1.7 and 2.6 times the measured."}, "notes": ["BoltzTraP2 interpolated the bands from 1813 irreducible k-points. The sums over the Fermi surface are at 300 K, without spin–orbit coupling. The plasma frequency is Drude's, unscreened. All electrons are taken to have one mean free path λ, which isn't calculated. Correlations that make electrons heavier are left out.", "These are the figures of the magnetic order that is given, and can change much with that order.", "The remaining notes are on the crystal's structure and ground state.", "Without a U, r²SCAN can turn an insulating sulfide or selenide with moments into a metal, as r²SCAN did GaV₄S₈ in our tests, though most such metals had no gap in HSE06 either.", "r²SCAN can give a metal moments that are too large, or that the real one lacks, and can choose the wrong order."], "caution": "The crystal's structure or ground state is in some doubt; see the notes after the results.", "structure": {"cell": {"a": 3.818, "c": 6.433}, "sites": [["Ag", "1a", 0, 0, 0], ["Mn", "1b", 0, 0, 0.5], ["Se", "2d", "1/3", "2/3", 0.2767]], "relaxed_in": "r²SCAN", "starting_structure": "a calculated one from the Alexandria database"}, "values": {"plasma_frequency_eV": 2.86, "rms_fermi_velocity_1e5_m_per_s": 4.26, "resistivity_times_mean_free_path_1e-16_ohm_m2": 29.6, "lowest_plasma_frequency_eV": 2.48, "highest_plasma_frequency_eV": 3.49, "resistivity_times_mean_free_path_along_best_axis_1e-16_ohm_m2": 19.6, "resistivity_times_mean_free_path_along_worst_axis_1e-16_ohm_m2": 39.6, "spin_polarisation_of_current_percent": 100}, "ground_state": {"method": "r²SCAN", "program": "dft", "energy_above_hull_meV_per_atom": 26, "magnetic_order": "ferromagnetic", "kind_of_order_is_decided_in_this_method": false}, "notes_on_the_results": {"notes": ["The plasma frequency is 2.48 eV in the ab plane and 3.49 along c, with a root mean square of 2.86.", "The resistivity times λ is 39.6 × 10⁻¹⁶ Ω m² in the ab plane and 19.6 along c, with a harmonic mean of 29.6.", "The mean plasma frequency is 2.86 eV for the majority spin and 0.00 eV for the minority spin, which add in squares. In these sums the two spins have 0.35 and 0.00 states per eV and atom. With one relaxation time, the current's spin polarisation is 100%, in favour of the majority spin.", "The remaining notes are on the crystal's structure and ground state.", "The crystal's relaxation began in space group R-3m with 4 atoms in the primitive cell, and didn't keep that symmetry.", "The magnetic order is undecided, since an order that lay near or below parallel spins in rougher runs has no final run on this structure."]}, "run_times": {"this_property": ["r²SCAN single point with band energies, 6 runs (4 atoms, 2,601 k-points, spin-polarised): from 23 s (bands at 320 k-points) to 50 s (bands at 693 k-points) on 16 vCPUs (Intel Xeon), summing to 3.3 min.", "BoltzTraP2, band interpolation and Boltzmann transport, 3 runs (4 atoms, 6 bands): from 6 s (277 irreducible k-points) to 23 s (1,813 irreducible k-points) on 4 vCPUs (AMD EPYC), summing to 36 s.", "Together these used 55 vCPU-minutes."]}}